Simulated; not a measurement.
{"formula": "Cu3O2F2", "space_group": "P2_1/c", "property": "effective masses", "method": {"name": "r²SCAN without spin–orbit coupling or phonons, as the bare bands' conductivity masses, averaged over each edge's carriers at 300 K", "program": "The DFT code and BoltzTraP2 26.3.1", "known_error": "We have no test on magnets or on bands as narrow as its electrons' and holes', whose masses depend strongly on the functional, and whose real carriers often hop as small polarons."}, "notes": ["A carrier's mass is the harmonic mean over directions.", "The distance to the next band is the least at one k-point, among the states within 0.1 eV of the edge.", "The moments are held in their order, which a real crystal may have lost at 300 K. Another order, even of nearly the same energy, can halve or double a heavy mass.", "The remaining notes are on the crystal's structure and ground state.", "r²SCAN can choose the wrong magnetic order, or give one to a crystal that really has none."], "caution": "Some of these results are doubtful; see the notes after them.", "values": {"electron_mass_mₑ": 7.6, "electron_masses_by_direction_mₑ": {"at 5° from [101]": 5.2, "along b": 8.7, "at 2° from [10−1]": 12}, "electron_density_of_states_mass_mₑ": 10, "effective_density_of_conduction_states_at_300_K_per_cm3": 8.3e+20, "distance_to_the_next_conduction_band_of_its_spin_eV": 0.0, "hole_mass_mₑ": 3.4, "hole_masses_by_direction_mₑ": {"along b": 2.5, "at 15° from the normal to the bc plane": 2.7, "at 15° from c": 9.4}, "hole_density_of_states_mass_mₑ": 6.7, "effective_density_of_valence_states_at_300_K_per_cm3": 4.4e+20, "distance_to_the_next_valence_band_of_its_spin_eV": 0.0}, "structure": {"cell": {"a": 5.567, "b": 6.03, "c": 5.291, "beta": 116.07}, "sites": [["Cu", "2a", 0, 0, 0], ["Cu", "4e", 0.4653, 0.1182, 0.7529], ["O", "4e", 0.3202, 0.1274, 0.0269], ["F", "4e", 0.2277, 0.6192, 0.8754]], "relaxed_in": "r²SCAN", "starting_structure": "a calculated one from the Materials Project"}, "ground_state": {"method": "r²SCAN", "program": "dft", "energy_above_hull_meV_per_atom": 43, "magnetic_order": "antiferromagnetic"}, "notes_on_the_results": {"notes": ["The gap of these bands, 1.15 eV, is well under HSE06's, 3.63, but HSE06 can overstate the gaps of such compounds, so either may be the nearer.", "The magnetic cell is twice as large as the crystal's primitive cell. That folds the bands, so the next band can be the same one, brought from another wavevector.", "The remaining notes are on the crystal's structure and ground state.", "Without a U, the gap in r²SCAN of a compound with moments on an open d shell can be several times too narrow."]}, "run_times": {"this_property": ["r²SCAN single point with band energies, 8 runs (28 atoms, 120 k-points, spin-polarised): from 22 s (bands at 1 k-point) to 92 s (bands at 272 k-points) on 16 vCPUs (AMD EPYC), summing to 8.5 min.", "BoltzTraP2, band interpolation and Boltzmann transport (28 atoms, 24 bands, 548 irreducible k-points): 10 s on 4 vCPUs (AMD EPYC).", "Together these used 2.3 vCPU-hours."]}}